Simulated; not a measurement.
{"fragment": "cyclo[C(O)CH2CH2CCHCH2CH2CH]", "formula": "C8H10O", "face": "Pt(111)", "about": "Part of a network of reactions for the thermal atomic layer deposition of Pt on itself. The slab was cut from the crystal at rev-vdW-DF2's lattice (a = 3.954 Å), and is 6.8 Å thick, with its lowest 50% of atoms held. In rev-vdW-DF2's tests of this slab with Cl, CO and an adatom, a finer k-mesh than the energies' moved an energy of adsorption by up to 0.02 eV (1.5%), a wider cell (where the site was the same) by 0.03 eV (1.7%), and more held layers by 0.04 eV (2.7%), where the percentages are of those energies' mean size.", "method": "Plane-wave PAW DFT. rev-vdW-DF2 made the structures and vibrations, from starts that learned potentials proposed, and r²SCAN+rVV10, optB88-vdW and RPBE are single points on those structures. optB88-vdW is close kin to rev-vdW-DF2, so their agreement shows little, and RPBE has no dispersion, so it binds large fragments too weakly. A star marks what is adsorbed. Each fragment is alone in its cell on a clean face, where a film that grows is crowded and rough. Energies are electronic, with no zero-point energy unless they say so. The slab is Pt76, with its lowest 38 atoms held, in a cell of 1.29 nm² by 25 Å, with a dipole correction. Its k-mesh is 2×2 shifted for structures and 3×3 shifted for energies, which are extrapolated from a Gaussian smearing of 0.2 eV. Each energy had a search for lower electronic states. rev-vdW-DF2's also tested for a magnet, and the other methods have spin only where it found one. Free molecules and solids were relaxed in rev-vdW-DF2 too, in cells and meshes of their own, and each method has one cutoff for them and the slab. Atoms count as bonded within 1.22 times the sum of their covalent radii plus 0.1 Å, and hollows of different stacking aren't told apart. Wavenumbers are with the slab held still, so by the reduced mass the stretch of a bond to one of its atoms is too low, by up to about half where that atom is much the lighter.", "search": "The learned potential PET-MAD relaxed 112 starts, which were made by docking it at random sites. It then tried 96 changes to the lowest. Another learned potential relaxed 144 more starts. DFT relaxed 3 of the proposed structures.", "known_errors": ["Against 9 binding energies of H, O and small molecules on Ru, Rh and Ir, derived from measurements, the mean absolute error was 0.33 eV (29% of the mean size) in rev-vdW-DF2, 0.49 (43%) in r²SCAN+rVV10, 0.33 (29%) in optB88-vdW and 0.29 (25%) in RPBE. In rev-vdW-DF2, all of them were too strong. RPBE's error is mostly that of NH₃ and two alkanes, which it binds too weakly or not at all. In rev-vdW-DF2, 7 differences between them of over 0.2 eV (0.61 on average) were 25% off, and 100% had the right sign. So rev-vdW-DF2 missed our pass mark (0.2 eV and 25%, with differences under 50% off and 85% right in sign). Trends between faces are barely tested. No measured case had a halogen, a precursor or a large ligand, or was on Mo or a compound.", "A random 75 early fragments were searched again, about three times as hard and from another seed. In rev-vdW-DF2 that found a state over 0.1 eV lower (3% of a mean formation energy) in 6 of them, by at most 0.8 eV. The larger ones among them had had about 50 to 65 starts on PET-MAD, where later ones have 112."], "first_starts_that_became_something_else_on_PET-MAD": {"[O][C]1[CH2][CH2][C]2[CH][CH2][CH2][CH]12*": 6, "cyclo[C(O)CH2CH2CCCH2CH2CH2]*": 1, "cyclo[C(O)CH2CH2CCHCH2CHCH]* + H*": 1, "[C]1[CH][CH2][CH2][CH]2[O][C]2[CH2][CH2]1*": 1}, "formation_energy_eV": {"reaction": "H2O(g) + 8 CH4(g) → cyclo[C(O)CH2CH2CCHCH2CH2CH]* + 12 H2(g)", "rev-vdW-DF2": 7.31, "r²SCAN+rVV10": 7.9, "optB88-vdW": 7.3, "RPBE": 10.72, "range": "3.42 eV, 41% of their mean size (0.60 eV without RPBE)", "signs": "agree"}, "in_rev-vdW-DF2": {"bonded": "O to 1 Pt; C to 1 Pt (×2); C to 2 Pt", "bonds_to_the_slab_Å": {"O1–Pt(s)": [2.15], "C3–Pt(s)": [2.12], "C11–Pt(s)": [2.08], "C13–Pt(s)": [2.09, 2.1]}, "own_bonds_Å": {"O1–C2": 1.27, "C2–C3": 1.48, "C3–C5": 1.52, "C5–C8": 1.54, "C8–C11": 1.52, "C11–C13": 1.49, "C13–C14": 1.52, "C2–C17": 1.52, "C14–C17": 1.57}, "bader_charge_e": -0.08, "bader_charges_e": {"O1": -1.04, "C2": 0.79, "C3": -0.07, "C5": 0.04, "C8": 0.04, "C11": -0.05, "C13": -0.12, "C14": 0.05, "C17": 0.03}, "work_function_eV": {"clean": 5.95, "with_it": 4.68}, "d_band_centre_of_the_bonded_atoms_when_clean_eV": -2.18, "largest_move_of_a_slab_atom_Å": 0.24, "wavenumbers_cm-1": "97 124 140 192 222 233 240 261 302 327 377 405 465 523 550 605 645 661 742 775 802 820 854 920 935 946 960 999 1006 1074 1128 1138 1163 1186 1205 1224 1241 1259 1272 1290 1334 1337 1407 1407 1415 1430 1443 2852 2876 2888 2896 2897 2931 2955 2965 2969 3019", "poses_and_their_eV_above_it_on_the_structures_mesh": [["O to 1 Pt; C to 1 Pt (×2); C to 2 Pt", 0.0], ["O to 1 Pt; C to 1 Pt (×2); C to 2 Pt", 0.07], ["O to 1 Pt; C to 1 Pt (×2); C to 2 Pt", 0.09]], "structure_Å": "O1 0.00 0.00 2.14; C2 -1.21 0.05 2.53; C3 -2.04 1.25 2.24; H4 -1.37 2.12 2.38; C5 -3.33 1.45 3.02; H6 -3.05 1.73 4.06; H7 -3.82 2.34 2.60; C8 -4.35 0.30 3.09; H9 -4.22 -0.26 4.04; H10 -5.35 0.75 3.17; C11 -4.44 -0.74 1.99; H12 -5.37 -1.31 2.18; C13 -3.36 -1.73 1.69; C14 -2.49 -2.20 2.84; H15 -3.13 -2.65 3.62; H16 -1.80 -2.98 2.49; C17 -1.65 -1.04 3.48; H18 -2.21 -0.58 4.31; H19 -0.73 -1.48 3.90; Pt(s) 0.28 0.43 0.05; Pt(s) -2.31 1.53 0.15; Pt(s) -4.66 -0.05 0.04; Pt(s) -4.18 -2.96 0.21; Pt(s) -2.09 -1.23 0.09"}, "run_times": ["a search for a fragment's poses with the learned potential PET-MAD (95 atoms): 1,004 s on 16 vCPUs (Intel Xeon).", "relaxations with a learned potential, and not DFT (95 atoms): 21 s on one shared H100.", "rev-vdW-DF2 relaxation of a slab, 4 runs (76 to 95 atoms): 85 to 176 s each on 16 vCPUs (AMD EPYC, Intel Xeon).", "rev-vdW-DF2 single point on a slab, with a search for lower electronic states, 3 runs (76 to 95 atoms): 26 to 859 s each on 16 vCPUs (AMD EPYC, Intel Xeon).", "r²SCAN+rVV10 single point on a slab, with a search for lower electronic states, 2 runs (76 to 95 atoms): 201 to 962 s each on 16 vCPUs (AMD EPYC, Intel Xeon).", "optB88-vdW single point on a slab, with a search for lower electronic states, 2 runs (76 to 95 atoms): 106 to 172 s each on 16 vCPUs (AMD EPYC, Intel Xeon).", "RPBE single point on a slab, with a search for lower electronic states, 2 runs (76 to 95 atoms): 88 to 148 s each on 16 vCPUs (Intel Xeon).", "rev-vdW-DF2 force constants of an adsorbate by finite differences in the DFT code, 4 runs (95 atoms): 561 to 3,061 s each on 16 vCPUs (AMD EPYC, Intel Xeon)."]}